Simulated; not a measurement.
{"material": "rutile TiO₂ with 2 Y for Ti and 1 O vacancy in 8 formula units, in the lowest arrangement found, as a (110) film at +2% biaxial strain", "wanted": "its permittivity, soft modes and gap, as a capacitor's dielectric", "series": ["rutile TiO₂ with 2 M for Ti and 1 O vacancy in 8 formula units, in the lowest arrangement found, as a (110) film at +2% biaxial strain: M changes", "rutile TiO₂ with 2 Y for Ti and 1 O vacancy in 8 formula units, in the lowest arrangement found, as a (110) film under biaxial strain: the strain changes", "rutile TiO₂ with 2 Y for Ti and 1 O vacancy in 8 formula units, in the lowest arrangement found, as a (hkl) film at +2% biaxial strain: the film's plane changes"], "method": "Plane-wave PAW DFT in VASP 6.6.1 (a patched build, r10), at 0 K and without spin, in a neutral periodic cell, Ti₆Y₂O₁₅. It has a cutoff of 600 eV, mostly the GW potentials, a correction for Pulay stress, and 16 k-points, moved a quarter of a step off Γ. The learned potential PET-MAD relaxed all 16 distinct arrangements of the added and missing atoms, and the film keeps the stress-free cell's. It then searched for distortions from 33 shaken starts, and PBEsol relaxed its lowest minimum. The arrangements had two searches, of which the second and longer favoured symmetric ones, and replaced the first only if PBEsol put it 3 meV per formula unit lower. As the cell repeats, its added Y atoms form endless sheets of sites under 4.7 Å apart. Each functional relaxed the atoms and the lattice itself, and went on downhill wherever a vibration at Γ was unstable, alone or with a strain, whose stiffness was taken from the learned potential. So only distortions with this cell's period were tried. The film is a bulk cell with no surfaces, which can stretch and shear out of its plane. Its strain is counted from the stress-free cell's lattice in the same functional, with the shear that its dopants' order gives it, and is positive in tension. Force constants are by central differences: along all 66 directions in PBEsol, and along the soft and polar ones (14 in r²SCAN+rVV10 and 13 in the LDA) in the others, with PBEsol's between the rest. Optical permittivities and Born charges are by perturbation theory, which VASP doesn't have for meta-GGAs. So each permittivity that is labelled r²SCAN+rVV10 has that functional's structure and forces, but PBEsol's optical part and Born charges on that structure. For fields of 1 MV/cm, the atoms are relaxed at fixed strain under the field's forces on their zero-field Born charges, with the symmetry that the field leaves. Gaps are on a finer mesh through Γ. A hybrid's is for the r²SCAN+rVV10 structure, as PBEsol's gap there plus the hybrid's change from it on a coarse mesh. The dielectric-dependent hybrid is PBE0 with its share of exact exchange set to 1 over PBEsol's mean optical permittivity there.", "definitions": "Permittivities are relative and at fixed strain, for one domain with classical ions at 0 K, and have no part from moving walls, hopping defects or carriers. a, b and c are the conventional axes of the ideal rutile structure, as this cell deforms them. Where it shears them, values along a, b and c are along the three perpendicular directions that lie nearest to them. A mean is a third of the trace. A numerical range is for every force constant being 0.1 eV/Å² stiffer or softer, and a permittivity is given as over a value where a direction that carries a dipole is too flat to resolve. The permittivity between two fields is the change in electric displacement over the change in field, each applied to the relaxed cell. An axis's soft mode is the lowest transverse vibration that gives at least a tenth of the ions' permittivity along it, or else the one that gives most. Where several give about a tenth, a slight change in the forces can change which that is. Even with no strain, a film's plane can split equal vibrations, and so their share. A negative frequency is an imaginary one. A polar distortion is one that allows a polarisation which the ions on their ideal sites wouldn't, and may be only a dopant's off-centring. Shifts are from the nearest ideal sites, less the anions' mean shift. Their polarisation has no part from the electrons, and includes that of the atoms that move around a dopant or vacancy, which isn't ferroelectricity. Space groups hold within 0.012 Å, and coordinations are Hoppe's effective ones. A cell's framework is the bonds of the cations on Ti's sites, up to 1.3 times each one's mean length. The cell counts as its phase while it keeps most of the ideal framework's bonds, gains few others, and keeps roughly its shape, so it may be tilted, distorted, or rebuilt around a dopant.", "known_errors": ["Against measurements, where the first method is judged by marks that were set beforehand. In these checks alone, a cell with any polar distortion counts as having a 1/ε of 0, since none of the measured crystals is ferroelectric.", "1/ε of rutile, anatase, SnO₂ and GeO₂ at room temperature, in r²SCAN+rVV10, PBEsol and the LDA: 7 values are off by a mean 27%, 31% and 21%, or with signs −23%, −31% and −19% (mark 20%). That misses.", "1/ε of rutile, titanates and BaZrO₃ under 50 K, in r²SCAN+rVV10, PBEsol and the LDA: 6 values are off by a mean 32%, 49% and 31%, or with signs −27%, −49% and −2.7% (mark 20%). That misses.", "1/ε between undoped oxides or their axes, in r²SCAN+rVV10, PBEsol and the LDA: 20 changes are off by 23%, 24% and 26% of their mean size (mark 50%); the sign is right in 20, 20 and 20 of 20 (mark 80%). That passes. Scored again afterwards, with each polar cell's own permittivity: 20 changes are off by 24%, 26% and 26% of their mean size; the sign is right in 20, 19 and 20 of 20.", "1/ε with doping or alloying, in rutile, perovskites and MgO, where Al in rutile has only a sign, in r²SCAN+rVV10, PBEsol and the LDA: 7 changes are off by 132%, 122% and 136% of their mean size (mark 50%); the sign is right in 8, 5 and 7 of 10 (mark 80%). That misses. Scored again afterwards, with each polar cell's own permittivity: 7 changes are off by 62%, 72% and 63% of their mean size; the sign is right in 8, 6 and 7 of 10.", "Anatase's soft mode under strain, with no measurement on strained rutile, in r²SCAN+rVV10, PBEsol and the LDA: 3 changes are off by 113%, 121% and 62% of their mean size (mark 50%); the sign is right in 3, 3 and 3 of 3 (mark 100%). That misses.", "SrTiO₃'s permittivity between ±1 MV/cm at room temperature, from a fit that is probably extrapolated, and which of two directions in rutile a field lowers more, in r²SCAN+rVV10, PBEsol and the LDA: 1 value is off by 39%, 54% and 17%, or with signs 39%, 54% and 17% (mark 30%); the sign is right in 1, 1 and 1 of 1 (mark 100%). That misses.", "Undoped oxides' soft modes at room temperature, in r²SCAN+rVV10, PBEsol and the LDA: 11 values are off by a mean 17%, 27% and 15%, or with signs −14%, −27% and −9% (mark 15%). That misses.", "Lattice constants from rutile to RuO₂, IrO₂ and SnO₂, in r²SCAN+rVV10, PBEsol and the LDA: 6 changes are off by 10%, 17% and 16% of their mean size (mark 20%); the sign is right in 6, 6 and 6 of 6 (mark 100%). That passes.", "Undoped oxides' lattice constants at room temperature, in r²SCAN+rVV10, PBEsol and the LDA: 12 values are off by a mean 0.2%, 0.3% and 1.2%, or with signs −0.2%, −0.3% and −1.2% (mark 0.5%). That passes.", "Undoped oxides' optical permittivity, which for the first method is PBEsol's on its structure, in r²SCAN+rVV10, PBEsol and the LDA: 7 values are off by a mean 15%, 16% and 15%, or with signs 15%, 16% and 15% (mark 10%). That misses.", "Undoped oxides' gaps, mostly optical ones, in HSE06, the dielectric-dependent hybrid, r²SCAN+rVV10, PBEsol and the LDA: 18 values are off by a mean 8%, 6%, 29%, 42% and 40%, or with signs −2.6%, 3.0%, −29%, −42% and −40% (mark 10%); 11 changes are off by 38%, 20%, 38%, 48% and 43% of their mean size (mark 50%); the sign is right in 10, 11, 10, 9 and 10 of 11 (mark 80%). That passes.", "Undoped rutile TiO₂ is much too soft here. Its permittivity in r²SCAN+rVV10 is about 270 along a and 440 along c, against a measured 90 and 167 at room temperature, and 115 and 251 at 4 K (Samara and Peercy). So it probably turns polar too readily with strain or dopants. In PBEsol even the stress-free crystal distorts, by its vibration at (½, ½, ¼), which the real one doesn't.", "A ferroelectric cell's permittivity is that of one frozen domain. So a dopant or strain that makes it more polar can lower it here, and yet raise it at room temperature, by bringing the Curie point nearer. No such permittivity has a check against measurements.", "A finer k-mesh moved a soft mode's force constant by up to 0.1 eV/Å² in rutile, anatase and SrTiO₃, which is about 3% of a permittivity of 100, and 30% of one of 1,000. Equivalent axes can differ by as much. Four cases were repeated whole on finer meshes, which moved their gaps by under 1%.", "In the first 63 repeats in Quantum ESPRESSO, with other potentials, PBEsol's 1/ε differed by a median 3%. Soft crystals differed more: KTaO₃'s permittivity was about 330 here and 2,500 there, and BaO's 109 and 75.", "A doped cell is one arrangement, and not an average over them. So the arrangement, and the cell's shape, can decide the sign of a change, and of a trend with the share.", "The learned potential slightly favours polar forms. Of the first 135 cells that were searched again from another seed, two ended lower, by 1 and 4 meV per formula unit. "], "static_permittivity_normal_to_the_film": {"r²SCAN+rVV10": 13.9, "PBEsol": 14.3, "LDA": 14.5}, "static_permittivity_along_a_b_c": {"r²SCAN+rVV10": [53.1, 53.1, 60.3], "PBEsol": [57.3, 57.3, 61.2], "LDA": [47.0, 47.0, 51.8]}, "mean_static_permittivity": {"r²SCAN+rVV10": 55.5, "PBEsol": 58.6, "LDA": 48.6}, "principal_static_permittivities": {"r²SCAN+rVV10": [13.9, 60.3, 92.3], "PBEsol": [14.3, 61.2, 100], "LDA": [14.5, 51.8, 79.4]}, "optical_permittivity_along_a_b_c": {"PBEsol on the r²SCAN+rVV10 structure": [5.48, 5.48, 6.02], "PBEsol": [5.46, 5.46, 6.02], "LDA": [5.56, 5.56, 6.13]}, "normal to the film": {"static_permittivity's_numerical_range": {"r²SCAN+rVV10": [13.8, 14.0], "PBEsol": [14.2, 14.4], "LDA": [14.4, 14.6]}, "permittivity_between_fields_of_±1_MV_per_cm": {"r²SCAN+rVV10": 13.9, "PBEsol": 14.3, "LDA": 14.5}, "polarisation_gained_in_each_field_uC_per_cm2": {"r²SCAN+rVV10": [1.14, 1.15], "PBEsol": [1.18, 1.18], "LDA": [1.19, 1.2]}, "energy_stored_in_each_field_J_per_cm3": {"r²SCAN+rVV10": [0.58, 0.57], "PBEsol": [0.59, 0.58], "LDA": [0.59, 0.6]}}, "soft_mode_along_a_b_c_per_cm": {"r²SCAN+rVV10": [172, 172, 93], "PBEsol": [166, 166, 111], "LDA": [190, 190, 125]}, "its_share_of_the_ions'_permittivity": {"r²SCAN+rVV10": [0.75, 0.75, 0.11], "PBEsol": [0.78, 0.78, 0.33], "LDA": [0.66, 0.66, 0.26]}, "the_cell's_lowest_and_highest_optical_vibration_per_cm": {"PBEsol": [63, 793]}, "gap_eV": {"r²SCAN+rVV10": 2.79, "PBEsol": 2.42, "LDA": 2.39, "HSE06": 3.99, "dielectric-dependent hybrid": 4.04}, "dielectric-dependent_hybrid's_share_of_exact_exchange": 0.177, "space_group": {"r²SCAN+rVV10": "Imm2, whose arrangement is itself polar", "PBEsol": "Imm2, whose arrangement is itself polar", "LDA": "Imm2, whose arrangement is itself polar"}, "a_b_c_A": {"r²SCAN+rVV10": [4.751, 4.751, 3.205], "PBEsol": [4.758, 4.758, 3.189], "LDA": [4.706, 4.706, 3.167]}, "angles_deg": {"r²SCAN+rVV10": [90.0, 90.0, 85.9], "PBEsol": [90.0, 90.0, 85.7], "LDA": [90.0, 90.0, 86.2]}, "volume_per_formula_unit_A3": {"r²SCAN+rVV10": 36.08, "PBEsol": 36.0, "LDA": 35.0}, "mean_polar_shift_of_Ti_along_a_b_c_A": {"r²SCAN+rVV10": [0.075, 0.075, 0.0], "PBEsol": [0.075, 0.075, 0.0], "LDA": [0.067, 0.067, 0.0]}, "polarisation_of_the_ions'_shifts_by_formal_charges_uC_per_cm2": {"r²SCAN+rVV10": 10.0, "PBEsol": 9.9, "LDA": 8.8}, "as_a_film": {"normal_along_a_b_c": [0.71, 0.71, 0.0], "mean_stress_in_the_plane_GPa": {"r²SCAN+rVV10": 8.6, "PBEsol": 8.1, "LDA": 8.8}, "energy_over_the_stress-free_cell_meV_per_formula_unit": {"r²SCAN+rVV10": 38.7, "PBEsol": 36.1, "LDA": 38.3}}, "what_explains_them_in_r²SCAN+rVV10": {"by_element": {"Ti": {"mean_bond_A": 1.925, "shortest_bond_A": 1.766, "coordination": 4.9, "largest_shift_A": 0.44, "mean_PBEsol_born_charge_along_a_b_c_e": [5.22, 5.22, 5.97]}, "Y": {"mean_bond_A": 2.258, "shortest_bond_A": 2.231, "coordination": 6.0, "largest_shift_A": 0.12, "mean_PBEsol_born_charge_along_a_b_c_e": [4.09, 4.09, 4.69]}, "O": {"largest_shift_A": 0.25, "mean_PBEsol_born_charge_along_a_b_c_e": [-2.63, -2.63, -3.01]}}, "framework's_bonds": {"ideal": 45, "lost": 1, "new": 0}, "cations_on_the_sites_beside_each_anion_vacancy": ["Ti Ti Ti"], "valence_edge": {"over_the_mean_potential_at_the_oxygen_cores_eV": 122.44, "elements'_shares": {"O": 0.99}}, "conduction_edge": {"over_the_mean_potential_at_the_oxygen_cores_eV": 125.23, "elements'_shares": {"Ti": 0.93, "O": 0.05}}}, "changes": {"from": "rutile TiO₂ with 2 Y for Ti and 1 O vacancy in 8 formula units, in the lowest arrangement found, as a (110) film at 0% biaxial strain", "1000 over the static permittivity normal to the film": {"r²SCAN+rVV10": -1.5, "PBEsol": -0.7, "LDA": -2.9, "methods_agree_on_the_sign": "yes"}, "1000 over the mean static permittivity": {"r²SCAN+rVV10": -11.1, "PBEsol": -11.2, "LDA": -10.2, "methods_agree_on_the_sign": "yes"}, "the permittivity between fields of ±1 MV/cm normal to the film": {"r²SCAN+rVV10": 0.3, "PBEsol": 0.2, "LDA": 0.6, "methods_agree_on_the_sign": "too close to tell"}, "the gap, in eV": {"r²SCAN+rVV10": -0.17, "PBEsol": -0.15, "LDA": -0.15, "HSE06": -0.19, "dielectric-dependent hybrid": -0.22, "methods_agree_on_the_sign": "yes"}}, "r²SCAN+rVV10_structure": {"cell_A": [[4.919, 4.919, 0.0], [4.576, -4.576, 0.0], [-4.748, -0.172, -6.411]], "fractional_positions": {"Ti": "0.3633 0.8937 0.7875; 0.0758 0.6063 0.2125; 0.8799 0.3648 0.7296; 0.2958 0.2500 0.5000; 0.6502 0.1352 0.2704; 0.8114 0.7500 0.5000", "Y": "0.9795 0.9993 0.9985; 0.4809 0.5007 0.0015", "O": "0.3703 0.1461 0.7191; 0.3703 0.5730 0.7191; 0.0711 0.7500 0.5000; 0.1512 0.3539 0.2809; 0.1512 0.9270 0.2809; 0.1522 0.4924 0.9848; 0.8532 0.0579 0.7144; 0.8532 0.6565 0.7144; 0.5559 0.2500 0.5000; 0.9313 0.2500 0.5000; 0.6388 0.4421 0.2856; 0.3060 0.9994 0.9987; 0.6675 0.0076 0.0152; 0.6388 0.8435 0.2856; 0.8072 0.5006 0.0013"}}, "notes_on_the_results": {"doubts": ["The dopants have one of several orientations to the film, the same at every strain. In the stress-free cell, PBEsol's permittivity is 14.1 normal to this plane, and 14.1 to 46.4 over the planes that are equivalent without dopants or distortions."]}, "run_times": ["a search with the learned potential PET-MAD, 2 runs (23 atoms): 65 to 112 s each on 16 vCPUs (AMD EPYC).", "a search with the learned potential PET-MAD (23 atoms): 186 s on 32 vCPUs (AMD EPYC).", "PBEsol relaxation in VASP, 4 runs (23 atoms): 202 to 312 s each on 16 vCPUs (AMD EPYC, Intel Xeon).", "PBEsol forces on displaced atoms in VASP, 8 runs (23 atoms): 904 to 1,573 s each on 16 vCPUs (AMD EPYC, Intel Xeon).", "r²SCAN+rVV10 relaxation in VASP, 2 runs (23 atoms): 952 to 1,190 s each on 16 vCPUs (AMD EPYC).", "PBEsol permittivity and Born charges by perturbation theory in VASP, 3 runs (23 atoms): 1,184 to 1,696 s each on 16 vCPUs (AMD EPYC).", "r²SCAN+rVV10 forces on displaced atoms in VASP, 9 runs (23 atoms): 787 to 1,428 s each on 16 vCPUs (AMD EPYC).", "r²SCAN+rVV10 relaxation under constant forces in VASP, 2 runs (23 atoms): 810 to 1,115 s each on 16 vCPUs (AMD EPYC).", "r²SCAN+rVV10 levels on a fine mesh in VASP (23 atoms): 578 s on 16 vCPUs (AMD EPYC).", "PBEsol relaxation under constant forces in VASP, 2 runs (23 atoms): 152 to 320 s each on 16 vCPUs (AMD EPYC, Intel Xeon).", "PBEsol levels on a fine mesh in VASP, 3 runs (23 atoms): 321 to 405 s each on 16 vCPUs (AMD EPYC).", "LDA relaxation in VASP, 2 runs (23 atoms): 243 to 249 s each on 16 vCPUs (AMD EPYC).", "LDA forces on displaced atoms in VASP, 2 runs (23 atoms): 915 to 1,429 s each on 16 vCPUs (AMD EPYC).", "LDA permittivity and Born charges by perturbation theory in VASP (23 atoms): 1,274 s on 16 vCPUs (AMD EPYC).", "LDA relaxation under constant forces in VASP, 2 runs (23 atoms): 209 to 229 s each on 16 vCPUs (Intel Xeon).", "LDA levels on a fine mesh in VASP (23 atoms): 340 s on 16 vCPUs (AMD EPYC).", "HSE06 single point in VASP, 2 runs (23 atoms): 805 to 970 s each on 32 vCPUs (AMD EPYC, Intel Xeon).", "dielectric-dependent hybrid single point in VASP (23 atoms): 681 s on 32 vCPUs (AMD EPYC)."]}